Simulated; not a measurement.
{"formula": "ZnSiN2", "space_group": "I-42d", "property": "lattice thermal conductivity", "of": {"temperature_K": 300}, "method": {"name": "the phonons' Boltzmann equation with three-phonon, four-phonon and isotope scattering, and wave-like tunnelling between branches, on forces from r²SCAN", "program": "The DFT code, phono3py 4.13 and FourPhonon 1.3, with our own scripts for the force constants", "known_error": "In our test of r²SCAN near 300 K on 44 crystals that are bonded in three dimensions, it lay typically 13% above single crystals' measured values and 50% above polycrystals', and one in ten was off by a factor of 2."}, "notes": ["The crystal is taken as perfectly ordered, and any mixing of its elements on one kind of site, as in a solid solution, would usually lower the conductivity, and greatly if their masses differ widely.", "The conductivity is a mean over directions, for the perfect lattice as it is at 0 K, whether or not that survives to this temperature.", "The force constants were fitted to the forces in 140 randomly displaced supercells, with Born charges found by perturbation theory with r²SCAN.", "The strongest bonds set the cubic forces' share, which says little of a loosely held atom.", "The carriers' medians are weighted by the heat that each mode carries, and that of the free path needn't be the product of the other two. These medians follow whichever modes still carry the heat, so more scattering can raise them.", "Branches are counted from the lowest at each wavevector.", "The phonons' mesh has 1,210 wavevectors, and a listed mode's share of the heat is that of all its equivalent wavevectors together. The modes nearest Γ also stand for the longer waves that the mesh misses, so their shares, and those of the lowest frequencies, depend on the mesh.", "The grains' walls are taken to scatter every phonon. The values by axis within one grain have the bulk crystal's tunnelling.", "Wavevectors q are in the reciprocal axes of the conventional cell.", "The remaining notes are on the crystal's structure and ground state.", "The gap in r²SCAN is typically 20 to 30% too narrow, by our tests."], "values": {"conductivity_W_per_m_K": 54, "conductivity_by_axis_W_per_m_K": {"a": 52, "b": 52, "c": 58}, "isotopically_pure_conductivity_W_per_m_K": 57, "conductivity_in_100_nm_grains_W_per_m_K": 13, "conductivity_by_axis_within_one_100_nm_grain_W_per_m_K": {"a": 12, "b": 12, "c": 13}, "frequency_below_which_heat_is_carried_in_100_nm_grains_cm-1": {"50%": 114, "90%": 365}, "percent_of_heat_by_the_lowest_three_branches_in_100_nm_grains": 77, "lattice_thermal_diffusivity_mm2_per_s": 21, "isochoric_heat_capacity_MJ_per_m3_K": 2.55, "heat_carriers": {"median_free_path_nm": 640, "median_speed_km_per_s": 4.9, "median_lifetime_ps": 97, "percent_of_heat_capacity_that_carries_half_the_heat": 0.36}, "frequency_below_which_heat_is_carried_cm-1": {"50%": 70, "90%": 129}, "percent_of_heat_by_frequency_cm-1": {"0 to 40": 6, "40 to 60": 27, "60 to 80": 24, "80 to 100": 19, "100 to 120": 11, "120 to 140": 5, "140 to 160": 2, "160 to 180": 1, "180 to 200": 1, "over 200": 4}, "percent_of_heat_by_branch": {"1": 39, "2": 27, "3": 28, "4": 0, "5": 1, "6": 1, "7 to 24": 4}, "modes_that_carry_the_most_heat": [{"branch": 3, "at": "q = (1/11, 0, 0)", "equivalent_wavevectors": 4, "frequency_cm-1": 56, "speed_km_per_s": 8.0, "lifetime_ps": 270, "percent_of_heat": 9.0}, {"branch": 3, "at": "q = (1/11, 0, 1/5)", "equivalent_wavevectors": 8, "frequency_cm-1": 94, "speed_km_per_s": 8.1, "lifetime_ps": 84, "percent_of_heat": 5.5}, {"branch": 1, "at": "q = (1/11, 0, 1/5)", "equivalent_wavevectors": 8, "frequency_cm-1": 41, "speed_km_per_s": 3.9, "lifetime_ps": 310, "percent_of_heat": 4.8}, {"branch": 3, "at": "q = (0, 0, 1/5)", "equivalent_wavevectors": 2, "frequency_cm-1": 63, "speed_km_per_s": 7.5, "lifetime_ps": 260, "percent_of_heat": 4.8}, {"branch": 2, "at": "q = (1/11, 0, 0)", "equivalent_wavevectors": 4, "frequency_cm-1": 41, "speed_km_per_s": 5.8, "lifetime_ps": 250, "percent_of_heat": 4.4}, {"branch": 2, "at": "q = (1/11, 1/11, 1/5)", "equivalent_wavevectors": 8, "frequency_cm-1": 60, "speed_km_per_s": 4.9, "lifetime_ps": 180, "percent_of_heat": 3.7}, {"branch": 1, "at": "q = (1/11, 0, 0)", "equivalent_wavevectors": 4, "frequency_cm-1": 35, "speed_km_per_s": 5.2, "lifetime_ps": 240, "percent_of_heat": 3.4}, {"branch": 1, "at": "q = (2/11, 1/11, 1/5)", "equivalent_wavevectors": 16, "frequency_cm-1": 76, "speed_km_per_s": 4.7, "lifetime_ps": 97, "percent_of_heat": 3.1}], "heat_capacity_weighted_anharmonic_linewidth_percent_of_frequency": 0.7, "cubic_forces_at_classical_thermal_displacements_percent_of_harmonic": 13, "four_phonon_percent_of_heat_carrying_phonons_scattering": 4, "tunnelling_percent_of_conductivity": 0}, "structure": {"cell": {"a": 4.441, "c": 8.299}, "sites": [["Zn", "4a", 0, 0, 0], ["Si", "4b", 0, 0, 0.5], ["N", "8d", 0.3062, 0.25, 0.125]], "relaxed_in": "r²SCAN", "starting_structure": "a calculated one from the Alexandria database"}, "ground_state": {"method": "r²SCAN", "program": "dft", "energy_above_hull_meV_per_atom": 7, "magnetic_order": "none"}, "notes_on_the_results": {"notes": ["The conductivity would be 4% higher without four-phonon scattering, and unchanged in the relaxation-time approximation.", "Our own correction for the longest sound waves, which phono3py's mesh samples poorly, gives 20% of the conductivity.", "By the fitted force constants, the lowest optical mode at Γ is 185 cm⁻¹, moving the atoms mostly perpendicular to c, with 94% of its kinetic energy on Zn; and the lowest mode of the waves that double the cell, at q = (1/2, 0, 1/2), is 139 cm⁻¹, moving the atoms mostly along c, with 94% of its kinetic energy on Zn.", "A separate calculation of its harmonic spectrum, by frozen waves, found no imaginary mode at its own wavevectors.", "The remaining notes are on the crystal's structure and ground state.", "The crystal lies 7 meV per atom above another structure of this formula, one from the Materials Project in space group Pna2_1."]}, "run_times": {"this_property": ["Drawing of randomly displaced supercells: 1 s on 4 vCPUs (AMD EPYC).", "r²SCAN single point, 144 runs: from 6 s (24 atoms, 9 k-points) to 21 s (40 atoms, 16 k-points) on 4 vCPUs (AMD EPYC), summing to 27 min.", "r²SCAN DFPT permittivity and Born charges with their ground state (8 atoms, 5×5×5 k-mesh, further k-points of its own for the field's response): 15 s on 4 vCPUs (AMD EPYC).", "phono3py and FourPhonon, phonon Boltzmann transport with three-phonon scattering and randomly sampled four-phonon processes, after a fit of force constants to given forces (8 atoms, 1,210 three-phonon q-points): 2.8 min on 16 vCPUs (Intel Xeon).", "Together these used 2.6 vCPU-hours."]}}